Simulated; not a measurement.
{"formula": "AgSc(CO3)2", "space_group": "C2/c", "property": "Seebeck coefficient against doping and temperature", "of": {"carriers": "electrons"}, "method": {"name": "Boltzmann equation at a constant relaxation time, on r²SCAN's bands with spin–orbit coupling", "program": "The DFT code and BoltzTraP2 26.3.1", "known_error": "In our only tests with gaps over 1 eV in r²SCAN, on three oxides and TiCoSb, whose gaps reach 2.2 eV, it fell short of all 14 measured coefficients, typically by a third."}, "notes": ["BoltzTraP2 interpolated the bands from 184 k-points that symmetry leaves distinct, and misses further points near the edges by about 1 meV.", "Each mass is that of one parabolic band with as many electrons and the same conductivity or Seebeck coefficient.", "The values without an axis are for grains of all orientations side by side. In so low a symmetry the axes are the conductivity's principal ones, which are found anew at each doping and temperature.", "While one sign of carrier conducts, the coefficient depends on how the relaxation time changes with energy, and not on its length. The second set of values has scattering in proportion to the density of states, which in doped crystals missed measurements by more, nearly always falling short, and sometimes had the wrong sign.", "Doping only moves the Fermi level in the static crystal's bands, which is crude at 10²¹ per cm³. Phonon drag and polarons are left out, and whether the crystal can be so doped or so heated isn't calculated.", "The remaining notes are on the crystal's structure and ground state.", "r²SCAN puts Cu's and Ag's filled d levels too high, so such a compound's gap is typically 0.8 to 1.5 eV too narrow, and can close."], "caution": "Some of these results are doubtful; see the notes after them.", "values": {"net_doping_per_cm3": [1e+18, 1e+19, 1e+20, 1e+21], "seebeck_coefficient_microvolt_per_K": {"300 K": [-641, -444, -258, -110], "600 K": [-746, -548, -352, -166], "900 K": [-787, -588, -390, -195]}, "seebeck_coefficient_with_scattering_by_density_of_states_microvolt_per_K": {"300 K": [-542, -346, -164, -66], "600 K": [-666, -468, -276, -115], "900 K": [-728, -530, -334, -151]}, "seebeck_coefficient_by_axis_microvolt_per_K": {"best conducting": {"300 K": [-641, -444, -258, -111], "600 K": [-748, -549, -353, -166], "900 K": [-787, -589, -391, -195]}, "second": {"300 K": [-641, -444, -258, -109], "600 K": [-745, -546, -350, -162], "900 K": [-783, -585, -387, -191]}, "third": {"300 K": [-638, -441, -253, -104], "600 K": [-748, -550, -354, -174], "900 K": [-798, -600, -402, -210]}}, "conductivity_over_relaxation_time_1e18_per_ohm_m_s": {"300 K": [0.016, 0.16, 1.6, 14], "600 K": [0.014, 0.14, 1.4, 13], "900 K": [0.012, 0.12, 1.2, 11]}, "conductivity_over_relaxation_time_by_axis_1e18_per_ohm_m_s": {"best conducting": {"300 K": [0.024, 0.24, 2.3, 22], "600 K": [0.021, 0.21, 2.1, 20], "900 K": [0.018, 0.18, 1.8, 17]}, "second": {"300 K": [0.019, 0.19, 1.9, 18], "600 K": [0.017, 0.17, 1.7, 16], "900 K": [0.014, 0.14, 1.4, 13]}, "third": {"300 K": [0.0045, 0.045, 0.45, 3.9], "600 K": [0.0039, 0.039, 0.39, 3.6], "900 K": [0.0034, 0.034, 0.34, 3.2]}}, "fermi_level_above_the_conduction_band_bottom_eV": {"300 K": [-0.12, -0.06, 0.01, 0.1], "600 K": [-0.31, -0.19, -0.07, 0.08], "900 K": [-0.52, -0.35, -0.16, 0.03]}, "conductivity_mass_in_electron_masses": {"300 K": [1.8, 1.8, 1.8, 2.0], "600 K": [2.0, 2.0, 2.0, 2.2], "900 K": [2.4, 2.4, 2.4, 2.5]}, "seebeck_mass_in_electron_masses": {"300 K": [3.1, 3.2, 3.4, 4.0], "600 K": [3.5, 3.6, 3.6, 3.5], "900 K": [3.2, 3.2, 3.2, 3.1]}, "highest_power_factor_over_relaxation_time_1e10_W_per_m_K2_s": {"300 K": 18, "600 K": 36, "900 K": 42}, "doping_at_that_power_factor_per_cm3": {"300 K": 8e+20, "600 K": 1e+21, "900 K": 1e+21}, "seebeck_coefficient_at_that_power_factor_microvolt_per_K": {"300 K": -126, "600 K": -166, "900 K": -195}, "gap_of_these_bands_eV": 3.53}, "structure": {"cell": {"a": 9.02, "b": 8.055, "c": 6.825, "beta": 117.05}, "sites": [["Ag", "4e", 0, 0.0725, 0.25], ["Sc", "4e", 0, 0.5793, 0.25], ["C", "8f", 0.2346, 0.357, 0.2672], ["O", "8f", 0.0846, 0.3755, 0.1069], ["O", "8f", 0.1589, 0.2325, 0.7514], ["O", "8f", 0.2388, 0.0584, 0.5602]], "relaxed_in": "r²SCAN", "starting_structure": "a calculated one from the Alexandria database"}, "ground_state": {"method": "r²SCAN", "program": "dft", "energy_above_hull_meV_per_atom": 34, "magnetic_order": "none"}, "notes_on_the_results": {"notes": ["The bands have a gap of 3.53 eV, against a gap of 3.56 eV without spin–orbit coupling.", "Within 0.3 eV of their bottom, the conduction bands have minima at the zone-boundary point k = (0, 1, 0) (one valley), at Γ (one valley, 0.04 eV higher) and at the zone-boundary point k = (1, 0, −0.5) (one valley, 0.08 eV higher). Here k is in the reciprocal axes of the conventional cell. Valleys with a barrier of under 15 meV between them count as one.", "The highest power factor is sought among the dopings of 10¹⁷ to 10²¹ per cm³ that give the coefficient the carriers' own sign, and leave the Fermi level within 0.5 eV of the gap. At 600 and 900 K it is still rising at one of those limits.", "The remaining notes are on the crystal's structure and ground state.", "The crystal lies 34 meV per atom above another structure of this formula, one from our own calculations in space group R-3."]}, "run_times": {"this_property": ["r²SCAN+SOC single point with band energies, 3 runs (20 atoms, 45 k-points): from 8 s (bands at 5 k-points) to 42 s (bands at 161 k-points) on 16 vCPUs (AMD EPYC), summing to 67 s.", "BoltzTraP2, band interpolation and Boltzmann transport (20 atoms, 13 bands, 184 irreducible k-points): 8 s on 4 vCPUs (AMD EPYC).", "BoltzTraP2, band interpolation and search for valleys (20 atoms, 13 bands, 184 irreducible k-points): 3 s on 4 vCPUs (AMD EPYC).", "Together these used 19 vCPU-minutes."]}}